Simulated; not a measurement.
{"defect": "F in place of O", "place": "2.2 Å from the electrode's outer plane at interface 2", "stack": "orthorhombic Hf₀.₅Zr₀.₅O₂ between W(001) electrodes", "series": ["F in place of O, in a stack of orthorhombic Hf₀.₅Zr₀.₅O₂ between W(001) electrodes, by its depth", "Impurities in place of O at interface 2, in a stack of orthorhombic Hf₀.₅Zr₀.₅O₂ between W(001) electrodes, by the element", "F in place of O at the interface, for orthorhombic Hf₀.₅Zr₀.₅O₂ between electrodes, by the electrode"], "model": "The clean cell has 258 atoms and an area of 133 Å², with sides of 11.4 and 11.7 Å. It repeats the electrode and the oxide with no vacuum, so it's a shorted capacitor with two interfaces, whose outer planes of metal are 18.3 Å apart. The electrode is 6 atomic planes of bcc W(001). It's strained by +3.0% and −1.2% in the plane, to fit the oxide, which has r²SCAN's lattice. The oxide has its exact formula, with no further oxygen for the electrode. Its interior is polarised across the layers, from interface 2 towards interface 1, and its planes of Hf and Zr alternate. From interface 1 to 2, its planes of 10 cations have 10, 20, 20, 20, 20, 18 and 12 O atoms before, between and after them. At interface 2 the electrode has drawn O outwards, so that the oxide's outer layers there are rebuilt and have O vacancies of their own. The learned potential PET-MAD annealed its faces from 2200 K, with springs that kept the electrode whole and the layers from mixing. r²SCAN took the lowest of 3 such stacks, tried 14 local disturbances on it (none of the last round lowered it by over 0.06 eV), and relaxed its atoms and period. It is one model, and a real interface has many structures.", "method": "Plane-wave PAW DFT, with waves that fade out about a cutoff of 510 eV and end at 561, a shifted 2×2×1 k-mesh and 0.2 eV of Gaussian smearing, extrapolated to none. The meta-GGA r²SCAN relaxed all the atoms. The screened hybrid HSE06, the meta-GGA LAK and the GGA PBEsol are single points on its structures. Each functional's last run had a search for lower electronic states, and a free spin unless a note says otherwise. A hybrid gives the oxide the widest gap of these, and is the least suited to the metal. The learned potential PET-MAD relaxed 12 starts at this site. r²SCAN relaxed 3 of the resulting forms. Before r²SCAN's lowest form was chosen, another learned potential relaxed 64 distortions of the best so far, and r²SCAN relaxed 2 of the new forms that it gave. The lattice is the clean stack's. Every formation energy includes r²SCAN's step to a 4×4×1 mesh, which is −0.00 eV. The oxide's band edges are its bulk's in the same functional, lined up by the potential at its inner atoms. The cell is neutral, so any charge on the defect comes from the electrodes, whose Fermi level sets it. Every value is for this cell's 7.5 × 10¹³ defects per cm², with no correction to a lone defect. Inside the oxide that density favours smaller charges, lowers a positive defect's levels and raises a negative one's. No value has vibrations or temperature.", "known_errors": "Against 10 measured barriers for electrons, in stacks with stoichiometric interfaces, HSE06 was 1.34 eV off on average (42% of their size), mostly too low. That failed our check, as it did no better between like cases than predicting no change. Against 8 measured barriers for electrons, in stacks with oxidised interfaces, HSE06 was 0.80 eV off on average (25% of their size), mostly too low. That failed our check, as it did no better between like cases than predicting no change. A defect's shift of the barrier had the measured sign in 9 of 9 cases in HSE06, as a median over sites, though 7 of those medians were under 0.1 eV. No formation energy or size of a shift was checked. Where this model's barriers differ from a real gate's, a defect inside the oxide can take another charge there, and its energy differs by about its charge times that. In r²SCAN, doubling the cell's area (at one k-point) lowered the formation energies of charged defects inside the oxide by 0.07 to 0.21 eV in HfO₂ (four cases, averaging 3.5% of their mean size) and by 0.4 to 0.5 eV in SiO₂ (three, 23%). It moved two in amorphous Al₂O₃ by −0.1 and +0.7 eV, the second of which had rebuilt the small cell's glass, and two at an interface by up to 0.06 eV. A harder search, from other random starts, agreed within 0.02 eV in 22 of 23 sampled cases, and lowered one O vacancy in a glass by 1.4 eV (23%). Both used only PET-MAD. Further starts from another learned potential lowered 5 of 50 cases by over 0.1 eV, by a median of 0.4 eV (19%) and up to 4.8, and the method says whether this case had those. No search annealed, so a lower form can still be missed, above all in a glass.", "notes": ["In PBEsol the oxide's inner atoms hold a little charge at the Fermi level, in the tails of the electrode's states or in states of their own."], "conventions": "A formation energy exchanges atoms with F₂ molecules and O₂ molecules. Edges and peaks count from the Fermi level, and the near atoms' places from the defect, with z rising through the oxide from interface 1 to 2. The barrier runs from the Fermi level to the oxide's conduction edge. The bands' shift fades towards a far electrode because the two are shorted. The barrier's shift follows that of the bands back to the nearer interface, and a positive one raises the electrode's effective work function. A peak is one in the density of Kohn–Sham states on the oxide's atoms near the defect, between −5 and +2.8 eV, and isn't a charge transition level. An orbital of both spins that lay wholly on those atoms would count as two states.", "the_site_in_the_clean_stack_in_r²SCAN": [{"atom": "O258", "bonds_angstrom": ["W 2.01", "Zr 2.05", "Zr 2.13"], "bader_charge": -1.29}], "electron_barrier_of_the_clean_interface_eV": {"HSE06": 1.59, "LAK": 1.29, "r²SCAN": 1.24, "PBEsol": 1.04}, "shift_of_that_barrier_eV": {"HSE06": 0.01, "LAK": 0.01, "r²SCAN": 0.0, "PBEsol": 0.0}, "agreement_of_the_functionals": {"formation_energy": "the same sign in all, with a spread of 0.11 eV, or 55% of its mean size", "shift_of_the_barrier": "within 0.02 eV of zero in all, with a spread of 0.01 eV"}, "relaxed_structure": {"r²SCAN": {"bonds_angstrom": {"F259": {"Zr246": 2.2, "W1": 2.24, "Zr245": 2.3}}, "new_bonds_between_host_atoms_angstrom": {"Hf218–O235": 2.05}, "largest_move_of_a_host_atom_angstrom": {"within 5 Å": 0.94, "beyond": 0.46}, "near_atoms_angstrom": {"F259": [0.0, 0.0, 0.0], "Zr246": [-0.63, 2.07, -0.42], "W1": [-0.12, 0.0, 2.24], "Zr245": [0.37, -2.26, 0.22], "O256": [-2.43, 1.27, 0.16], "O236": [0.78, 1.81, -2.01], "O255": [1.33, 2.6, 0.33], "O249": [2.44, -1.7, 0.2], "O253": [-1.81, -2.48, 0.08], "O235": [1.27, -1.78, -2.29], "O233": [-2.31, 0.27, -2.3], "Zr247": [2.69, 2.12, -1.13], "W10": [2.43, -1.77, 2.19], "Hf216": [1.37, -0.13, -3.46], "O226": [2.98, 0.38, -2.21], "W13": [1.62, 2.69, 2.26], "W2": [-2.96, 1.49, 2.05]}}}, "other_minima_without_the_electronic_search": {"r²SCAN": [{"eV_higher": 0.12, "bonded_to": "two Zr and one W"}, {"eV_higher": 0.37, "bonded_to": "two Zr and one W"}, {"eV_higher": 0.45, "bonded_to": "two Zr and one W"}, {"eV_higher": 0.86, "bonded_to": "two Zr and one W"}]}, "electrons": {"HSE06": {"oxide_edges_nearest_the_defect_in_the_clean_stack_eV": {"valence": -3.98, "conduction": 1.59}, "those_edges_as_the_layer_of_defects_shifts_them_eV": {"valence": -4.0, "conduction": 1.57}, "peaks_that_it_adds_in_that_gap": [{"eV": -1.11, "state": "filled", "states_on_the_near_atoms": 0.4, "mostly_on": ["Zr245", "F259"]}], "bader_electrons_gained_by_the_electrode": 0.27, "bader_charges": {"F259": -0.82, "Zr246": 2.65, "W1": -0.02, "Zr245": 2.09}, "their_changes_from_the_clean_stack": {"Zr246": 0.02, "W1": -0.23, "Zr245": -0.3}, "spin_on_the_near_atoms_muB": 0.0, "shift_of_the_oxide's_bands_eV_by_distance_from_that_interface": {"4 Å": -0.01, "7 Å": 0.01, "9 Å": 0.02, "12 Å": 0.01, "14 Å": 0.01}}, "LAK": {"oxide_edges_nearest_the_defect_in_the_clean_stack_eV": {"valence": -3.29, "conduction": 1.29}, "those_edges_as_the_layer_of_defects_shifts_them_eV": {"valence": -3.31, "conduction": 1.27}, "peaks_that_it_adds_in_that_gap": [{"eV": -0.92, "state": "filled", "states_on_the_near_atoms": 0.4, "mostly_on": ["Zr245", "F259"]}], "bader_electrons_gained_by_the_electrode": 0.27, "bader_charges": {"F259": -0.82, "Zr246": 2.63, "W1": -0.06, "Zr245": 2.09}, "their_changes_from_the_clean_stack": {"Zr246": 0.01, "W1": -0.24, "Zr245": -0.31}, "spin_on_the_near_atoms_muB": 0.0, "shift_of_the_oxide's_bands_eV_by_distance_from_that_interface": {"4 Å": -0.01, "7 Å": 0.01, "9 Å": 0.01, "12 Å": 0.01, "14 Å": 0.01}}, "r²SCAN": {"oxide_edges_nearest_the_defect_in_the_clean_stack_eV": {"valence": -3.22, "conduction": 1.24}, "those_edges_as_the_layer_of_defects_shifts_them_eV": {"valence": -3.24, "conduction": 1.22}, "peaks_that_it_adds_in_that_gap": [{"eV": -0.93, "state": "filled", "states_on_the_near_atoms": 0.4, "mostly_on": ["Zr245", "F259"]}], "bader_electrons_gained_by_the_electrode": 0.26, "bader_charges": {"F259": -0.81, "Zr246": 2.6, "W1": -0.03, "Zr245": 2.06}, "their_changes_from_the_clean_stack": {"Zr246": 0.01, "W1": -0.23, "Zr245": -0.29}, "spin_on_the_near_atoms_muB": 0.0, "shift_of_the_oxide's_bands_eV_by_distance_from_that_interface": {"4 Å": -0.01, "7 Å": 0.01, "9 Å": 0.01, "12 Å": 0.0, "14 Å": 0.01}}, "PBEsol": {"oxide_edges_nearest_the_defect_in_the_clean_stack_eV": {"valence": -2.84, "conduction": 1.04}, "those_edges_as_the_layer_of_defects_shifts_them_eV": {"valence": -2.86, "conduction": 1.02}, "peaks_that_it_adds_in_that_gap": [{"eV": -0.91, "state": "filled", "states_on_the_near_atoms": 0.4, "mostly_on": ["Zr245", "F259"]}], "bader_electrons_gained_by_the_electrode": 0.25, "bader_charges": {"F259": -0.79, "Zr246": 2.48, "W1": 0.01, "Zr245": 1.96}, "their_changes_from_the_clean_stack": {"Zr246": 0.01, "W1": -0.21, "Zr245": -0.27}, "spin_on_the_near_atoms_muB": 0.0, "shift_of_the_oxide's_bands_eV_by_distance_from_that_interface": {"4 Å": -0.01, "7 Å": 0.0, "9 Å": 0.01, "12 Å": 0.0, "14 Å": 0.01}}}, "run_times": ["search of the defect's forms with the learned potential PET-MAD (258 atoms): 149 s on 16 vCPUs (Intel Xeon).", "relaxation with r²SCAN, 7 runs (258 atoms): 137 to 1,052 s each on 16 vCPUs (AMD EPYC, AMD EPYC 9755, Intel Xeon, Intel Xeon Platinum 8488C).", "single point with r²SCAN, 4 runs (258 atoms): 420 to 2,555 s each on 32 vCPUs (AMD EPYC, AMD EPYC 9755).", "relaxations with a learned potential, and not DFT (258 atoms): 8 s on one shared H100.", "single point with HSE06, 2 runs (258 atoms): 244 to 376 s each on one H100.", "run in the DFT code that needed a larger machine (258 atoms): 3,432 s on 60 vCPUs (Intel Xeon).", "single point with LAK, 2 runs (258 atoms): 1,555 to 2,980 s each on 32 vCPUs (AMD EPYC, Intel Xeon).", "single point with PBEsol, 2 runs (258 atoms): 696 to 1,736 s each on 32 vCPUs (AMD EPYC, AMD EPYC 9755)."]}